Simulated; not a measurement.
{"material": "amorphous Zr₈₀Hf₂₀ oxide", "family": "amorphous high-κ oxides", "design": {"base": "Zr", "second": "Hf", "second_percent": 20, "third": null, "third_percent": 0, "fourth": null, "fourth_percent": 0, "nitrogen": 0}, "nominal_atomic_percent": {"Hf": 6.67, "O": 66.67, "Zr": 26.67}, "method": "One cell of this glass, which learned potentials quenched from the melt and DFT then relaxed. One cell's values scatter about the glass's. Springs kept the hot anions from pairing. So fast a quench leaves more disorder than a real glass has, and the composition may really crystallise or unmix. VASP then calculated the cells in r²SCAN+rVV10 at one k-point, without spin. A cell counts as relaxed if no force is over 0.15 eV/Å. A learned potential proposes how the ions follow a strain or a field, and directions in which it slides are pinned. That can leave one cell's modulus a fifth too high. The moduli are Voigt's averages, an upper bound. Neighbours are counted within 1.32 times the cation's usual distance to its three nearest anions, and their means are over the cations. The mean bond length averages each kind of bond's median. The formation energy is from the elements' crystals and molecules, whose runs had their own cutoff and k-meshes, with no correction. The electrons' responses are plain r²SCAN's. The spectrum is of independent electrons on a finer mesh, with the empty bands raised by HSE06's shift. Tauc's line is fitted where α is 30,000 to 200,000 per cm, and no gap is given where it ends well below the cells' lowest transitions. The index is at 633 nm, from ε∞ in a finite field, with that spectrum's dispersion.", "check_against_measurements": {"summary": "Against measurements on dense films and bulk glasses of oxides and oxynitrides, this method's mean error, and its root-mean-square error in a change, were: density 1% low and 5% (45 cases); Young's modulus 18% low and 21% (29 cases); index 1% high and 3% (34 cases); dielectric constant κ 3% low and 37% (76 cases); Tauc gap 13% low and 23% (31 cases, and 1 with no value). Over amorphous materials of all sorts, they were 1% high and 2% for 50 bond lengths, and 1% high and 13% for 53 coordination numbers. No formation energy or thermal conductivity was compared.", "properties": {"density": {"bar": "met", "least_change_taken_as_resolved": "12%"}, "Young's modulus": {"bar": "missed, with an error in a change of 21% (23% among films), against a bar of 11% and 64% for predicting no change", "least_change_taken_as_resolved": "26%"}, "refractive index": {"bar": "missed, with an error in a change of 4.1% among films, against a bar of 3.5% and 19% for predicting no change", "least_change_taken_as_resolved": "7%"}, "dielectric constant κ": {"bar": "missed, with an error in a change of 37% (45% among films), against a bar of 15% and 90% for predicting no change", "least_change_taken_as_resolved": "57%"}, "Tauc gap": {"bar": "missed, with an error in a change of 23%, against a bar of 9% and 39% for predicting no change", "least_change_taken_as_resolved": "26%"}, "mean bond length": {"bar": "missed, with an error in a change of 2.7% among films, against a bar of 2% and 22% for predicting no change", "least_change_taken_as_resolved": "4%"}, "mean coordination number": {"bar": "missed, with an error in a change of 13% (15% among films), against a bar of 10% and 69% for predicting no change", "least_change_taken_as_resolved": "17%"}}}, "known_limit": "In the comparison with measurements, five of nine films with much La or Zr had a calculated κ of 1.6 to 1.8 times the measured one, though two of LaLuO₃ had a third too little. So a rise in κ that comes from adding either may not be real.", "atoms_in_the_cell": {"Hf": 7, "O": 68, "Zr": 27}, "density_g_per_cm3": 6.513, "youngs_modulus_gpa": 167.519, "mean_coordination": 6.618, "mean_bond_length_angstrom": 2.134, "formation_energy_ev_per_atom": -3.684, "static_dielectric_constant": 22.674, "refractive_index": 2.215, "tauc_gap_ev": 5.005, "bulk_modulus_gpa": 165.863, "shear_modulus_gpa": 62.898, "electronic_dielectric_constant": 4.737, "hse06_gap_between_levels_at_gamma_ev": 4.884, "failures": [], "structure_from_the_learned_potential": {"cubic_cell_side_angstrom": 10.715, "positions_angstrom": {"Hf": [[10.347, 1.693, 2.207], [10.003, 1.221, 5.602], [2.523, 2.437, 8.075], [7.997, 3.93, 7.632], [8.291, 9.512, 7.828], [5.678, 7.232, 1.776], [10.264, 8.172, 5.725]], "O": [[6.459, 3.883, 4.28], [1.064, 2.252, 6.494], [0.908, 10.089, 5.965], [0.927, 4.078, 4.465], [4.636, 5.975, 6.43], [9.965, 8.033, 10.643], [8.303, 10.488, 9.562], [7.296, 5.333, 6.066], [9.291, 3.163, 6.199], [0.58, 6.645, 6.832], [6.262, 8.739, 8.346], [6.051, 0.143, 0.925], [1.495, 2.058, 1.453], [8.982, 9.198, 2.129], [3.388, 9.124, 3.62], [5.842, 8.896, 3.15], [5.547, 0.741, 9.137], [0.802, 10.426, 2.327], [3.335, 0.465, 7.351], [9.632, 5.1, 7.895], [9.327, 0.685, 7.453], [8.585, 2.904, 9.304], [8.211, 7.972, 6.008], [2.097, 4.629, 2.241], [4.208, 3.514, 8.625], [1.018, 0.289, 8.935], [3.785, 3.906, 4.279], [8.329, 7.453, 8.469], [3.059, 8.322, 6.476], [8.178, 1.7, 1.472], [10.199, 0.6, 0.41], [4.411, 8.453, 0.801], [6.804, 5.777, 0.736], [10.251, 8.809, 7.702], [3.057, 1.519, 9.815], [8.99, 1.776, 3.897], [1.653, 7.707, 8.75], [0.741, 1.388, 4.1], [1.895, 7.2, 1.908], [2.436, 6.37, 4.88], [9.161, 5.556, 10.427], [2.058, 4.479, 7.238], [6.363, 0.55, 3.94], [6.425, 2.741, 6.897], [6.809, 10.487, 6.495], [4.82, 6.188, 3.321], [0.61, 8.287, 3.969], [1.317, 5.755, 10.248], [4.263, 5.955, 0.837], [7.011, 8.461, 0.483], [7.49, 6.952, 3.019], [5.19, 2.457, 2.223], [9.179, 10.021, 5.11], [3.52, 9.294, 9.297], [3.929, 6.455, 9.018], [3.607, 3.625, 0.43], [9.923, 5.976, 4.862], [10.078, 6.558, 2.26], [3.625, 0.376, 1.193], [0.824, 2.875, 9.323], [5.819, 8.109, 5.642], [6.262, 3.33, 10.604], [6.586, 5.244, 8.502], [3.904, 2.525, 6.298], [3.293, 0.888, 4.05], [8.143, 4.158, 2.521], [1.602, 9.096, 0.294], [10.183, 3.43, 1.1]], "Zr": [[1.053, 5.992, 3.437], [6.656, 6.969, 7.259], [4.801, 1.876, 0.13], [8.079, 5.441, 4.088], [7.105, 2.316, 3.167], [4.09, 7.548, 4.721], [2.037, 9.604, 7.825], [1.804, 0.383, 0.263], [0.189, 4.555, 6.34], [8.186, 3.959, 0.435], [7.174, 9.399, 4.732], [5.021, 4.887, 9.835], [0.295, 8.496, 1.746], [1.715, 10.167, 4.123], [2.686, 6.458, 7.323], [5.183, 4.111, 5.837], [2.347, 2.579, 4.822], [2.743, 7.417, 10.608], [1.336, 3.928, 0.357], [8.53, 7.033, 0.989], [5.369, 9.48, 9.985], [4.088, 4.399, 2.318], [9.977, 1.38, 9.213], [10.294, 6.858, 8.917], [8.085, 10.38, 0.83], [4.704, 10.609, 2.793], [5.322, 1.015, 7.195]]}}, "structure_relaxed_by_dft": {"cubic_cell_side_angstrom": 10.697, "positions_angstrom": {"Hf": [[10.335, 1.689, 2.211], [9.987, 1.206, 5.594], [2.515, 2.428, 8.05], [7.979, 3.913, 7.608], [8.27, 9.51, 7.808], [5.674, 7.216, 1.769], [10.24, 8.142, 5.723]], "O": [[6.456, 3.859, 4.288], [1.051, 2.252, 6.478], [0.897, 10.089, 5.965], [0.911, 4.07, 4.447], [4.624, 5.979, 6.413], [9.93, 8.046, 10.637], [8.295, 10.474, 9.548], [7.28, 5.322, 6.065], [9.27, 3.157, 6.179], [0.583, 6.626, 6.825], [6.247, 8.757, 8.32], [6.05, 0.145, 0.928], [1.501, 2.053, 1.455], [8.955, 9.183, 2.174], [3.376, 9.099, 3.609], [5.824, 8.853, 3.141], [5.532, 0.747, 9.117], [0.817, 10.408, 2.323], [3.316, 0.476, 7.353], [9.605, 5.102, 7.873], [9.299, 0.683, 7.441], [8.577, 2.908, 9.28], [8.199, 7.961, 6.021], [2.091, 4.615, 2.236], [4.207, 3.505, 8.587], [1.009, 0.302, 8.917], [3.777, 3.913, 4.277], [8.299, 7.443, 8.479], [3.056, 8.326, 6.458], [8.175, 1.7, 1.468], [10.184, 0.587, 0.423], [4.403, 8.459, 0.818], [6.797, 5.761, 0.717], [10.226, 8.783, 7.689], [3.038, 1.54, 9.797], [8.97, 1.764, 3.894], [1.655, 7.698, 8.729], [0.735, 1.381, 4.088], [1.899, 7.186, 1.906], [2.431, 6.367, 4.884], [9.168, 5.54, 10.413], [2.071, 4.463, 7.207], [6.351, 0.528, 3.918], [6.406, 2.73, 6.894], [6.809, 10.475, 6.466], [4.815, 6.169, 3.315], [0.61, 8.271, 3.966], [1.32, 5.756, 10.23], [4.261, 5.953, 0.834], [7.006, 8.444, 0.481], [7.477, 6.921, 3.008], [5.175, 2.464, 2.219], [9.172, 9.99, 5.1], [3.511, 9.299, 9.291], [3.943, 6.463, 8.991], [3.6, 3.634, 0.409], [9.906, 5.977, 4.861], [10.072, 6.545, 2.254], [3.623, 0.372, 1.172], [0.809, 2.882, 9.293], [5.817, 8.101, 5.637], [6.251, 3.317, 10.578], [6.58, 5.22, 8.485], [3.892, 2.508, 6.274], [3.292, 0.882, 4.036], [8.115, 4.151, 2.509], [1.587, 9.075, 0.282], [10.168, 3.422, 1.106]], "Zr": [[1.051, 5.983, 3.437], [6.648, 6.961, 7.27], [4.788, 1.875, 0.117], [8.063, 5.411, 4.089], [7.087, 2.299, 3.162], [4.1, 7.534, 4.712], [2.026, 9.587, 7.811], [1.806, 0.378, 0.262], [0.186, 4.542, 6.332], [8.164, 3.944, 0.429], [7.172, 9.368, 4.703], [5.007, 4.882, 9.815], [0.296, 8.483, 1.746], [1.711, 10.139, 4.125], [2.678, 6.452, 7.303], [5.162, 4.108, 5.841], [2.345, 2.573, 4.802], [2.749, 7.412, 10.591], [1.326, 3.919, 0.35], [8.52, 7.006, 0.994], [5.365, 9.478, 9.974], [4.078, 4.39, 2.31], [9.952, 1.37, 9.206], [10.271, 6.844, 8.912], [8.082, 10.348, 0.836], [4.687, 10.572, 2.778], [5.312, 1.003, 7.17]]}}, "run_times": ["melt and quench on the learned potential PET-MAD-S 1.6, 6 runs (99 to 102 atoms): 3,690 to 4,218 s each on 4 vCPUs (Intel Xeon).", "r²SCAN+rVV10 relaxation in VASP, 6 runs (99 to 102 atoms): 274 to 794 s each on 16 vCPUs (AMD EPYC, Intel Xeon).", "r²SCAN response to a field in VASP, 4 runs (99 to 102 atoms): 1,577 to 2,587 s each on 16 vCPUs (AMD EPYC, Intel Xeon).", "r²SCAN+rVV10 force constants in VASP, 4 runs (99 to 102 atoms): 480 to 812 s each on 16 vCPUs (AMD EPYC, Intel Xeon).", "r²SCAN+rVV10 elastic constants in VASP, 6 runs (99 to 102 atoms): 748 to 1,606 s each on 16 vCPUs (AMD EPYC, Intel Xeon).", "HSE06 levels in VASP, 4 runs (99 to 102 atoms): 163 to 240 s each on 16 vCPUs (AMD EPYC, Intel Xeon).", "r²SCAN optical spectrum in VASP, 4 runs (99 to 102 atoms): 651 to 999 s each on 16 vCPUs (Intel Xeon)."]}